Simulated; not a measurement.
{"series": "Conductors on both sides of about 12 C atoms per nm²", "what_changes": "the conductor", "about": "These values are gathered from the members' own records, and the series may have further members that aren't given here. A pair of members is compared in the methods that have both. The methods disagree on it if two put it in opposite orders, each by more than any stated margin, and it's otherwise too close to tell if one is within that margin. Signs are counted likewise. A percentage is null where the mean size is within the margin. Agreement between methods doesn't show that they're right.", "quantities": [{"quantity": "the specific resistance at 300 K, in fΩ m²", "methods_and_checks": [{"for": ["Cu(111)", "Al-terminated CuAl2(110)", "Al3Sc(111)", "C54 TiSi2(001)", "Ir(111)", "Mo(110)", "MoSi2(110)", "NiAl(110)", "NiSi(010)", "Rh(111)", "Ru(0001)", "RuAl(110)", "Si-terminated CoSi2(111)", "W(110)"], "about": "Landauer transmission at zero bias between perfect leads, by plane-wave DFT, with every method on one structure. The value is 1/G − (1/G₁ + 1/G₂)/2, where G₁ and G₂ are the ballistic conductances of the two leads alone. A join with foreign atoms is in the lowest form that was found with the conductors' faces free to rearrange, and not as a process would leave it. Leads of one conductor are aligned or twinned, so their clean join has no ordinary grain boundary and little or no resistance, whereas two conductors' has its own. Its values can differ twofold between nearly tied forms, or between repeats. This method missed its lab check. On sharp joins of 27 pairs of elemental metals, the main method differed from the resistances measured in cold, mostly sputtered multilayers by a factor of 1.8 on average, with 16 too high, and several off by over threefold. A magnet counted by a quarter of the sum of its two spins' resistances. Without the 4 pairs that mix most in those samples the mean factor was 1.6. Where two pairs' measurements differ by over 75%, it ordered them rightly 83% of the time. Through a layer of h-BN it was many orders of magnitude under the one measurement, whose transferred sheet may not have been in clean contact. We found no usable measurement for a conducting liner, a residue or a compound's join."}, {"for": ["Co(0001)"], "about": "Landauer transmission at zero bias between perfect leads, by plane-wave DFT, with every method on one structure. The value is 1/G − (1/G₁ + 1/G₂)/2, where G₁ and G₂ are the ballistic conductances of the two leads alone. In a magnet each spin's resistance is found alone, and the two are combined in parallel. A join with foreign atoms is in the lowest form that was found with the conductors' faces free to rearrange, and not as a process would leave it. Leads of one conductor are aligned or twinned, so their clean join has no ordinary grain boundary and little or no resistance, whereas two conductors' has its own. Its values can differ twofold between nearly tied forms, or between repeats. This method missed its lab check. On sharp joins of 27 pairs of elemental metals, the main method differed from the resistances measured in cold, mostly sputtered multilayers by a factor of 1.8 on average, with 16 too high, and several off by over threefold. A magnet counted by a quarter of the sum of its two spins' resistances. Without the 4 pairs that mix most in those samples the mean factor was 1.6. Where two pairs' measurements differ by over 75%, it ordered them rightly 83% of the time. Through a layer of h-BN it was many orders of magnitude under the one measurement, whose transferred sheet may not have been in clean contact. We found no usable measurement for a conducting liner, a residue or a compound's join."}], "members": [{"member": "Cu(111)", "note": "It has 12.0 per nm². From the bottom up, the repeat's layers of atoms around the C are 12 Cu / 12 Cu / 2 C / 10 Cu + 2 C / 2 C / 11 Cu + 1 C / 1 C / 12 Cu / 12 Cu, with 2.1, 1.5, 0.7, 1.1, 1.1, 0.8, 1.3 and 2.1 Å between their mean heights. Those foreign atoms have 8 bonds to each other. The plane there that the fewest bonds between the leads' atoms cross has 69% as many as in the lower crystal, counting a bond as fading from 2.6 to 2.91 Å. Other forms, in r²SCAN: 0.828 (0.02 J/m² higher) and 0.841 (0.05 J/m² higher).", "r²SCAN": 0.828, "PBEsol": 0.806, "LAK": 0.855}, {"member": "Al-terminated CuAl2(110)", "note": "It has 11.5 per nm². From the bottom up, the repeat's layers of atoms around the C are 7 Cu + 4 Al (over 1.1 Å) / 1 Al / 13 Al + 7 C (over 2.5 Å) / 2 Cu / 6 Cu + 3 Al / 3 Al, with 1.1, 2.3, 2.5, 0.9 and 1.2 Å between their mean heights. The plane there that the fewest bonds between the leads' atoms cross has 74% as many as in the lower crystal, counting a bond as fading from 2.63 to 2.94 Å. In r²SCAN, PBEsol and LAK: a crystal's potential in the slab strays from its bulk's by over 0.15 eV somewhere, so the slab may be too short. Other forms, in r²SCAN: 2.97 (0.01 J/m² higher) and 2.94 (0.02 J/m² higher).", "r²SCAN": 3.0, "PBEsol": 2.5, "LAK": 3.14}, {"member": "Al3Sc(111)", "note": "It has 11.5 per nm². From the bottom up, the repeat's layers of atoms around the C are 9 Al + 3 Sc / 9 Al + 3 Sc / 3 C / 9 Al + 3 Sc + 1 C (over 0.8 Å) / 5 C + 1 Al (over 0.7 Å) / 8 Al + 3 Sc / 1 C / 9 Al + 3 Sc / 9 Al + 3 Sc, with 2.4, 1.3, 1.3, 1.4, 1.2, 1.2, 1.2 and 2.4 Å between their mean heights. The plane there that the fewest bonds between the leads' atoms cross has 67% as many as in the lower crystal, counting a bond as fading from 2.98 to 3.32 Å. Other forms, in r²SCAN: 3.16 (0.01 J/m² higher) and 2.22 (0.01 J/m² higher).", "r²SCAN": 2.96, "PBEsol": 2.84, "LAK": 3.01}, {"member": "C54 TiSi2(001)", "note": "It has 11.9 per nm². From the bottom up, the repeat's layers of atoms around the C are 6 Si + 3 Ti / 6 Si + 3 Ti / 3 C / 3 C / 6 Si + 3 Ti / 1 C / 6 Si + 3 Ti / 6 Si + 3 Ti, with 2.2, 0.9, 0.8, 0.9, 1.1, 1.2 and 2.1 Å between their mean heights. The plane there that the fewest bonds between the leads' atoms cross has 2% as many as in the lower crystal, counting a bond as fading from 2.62 to 2.93 Å. Other forms, in r²SCAN: 2.33 (0.11 J/m² higher).", "r²SCAN": 2.49, "PBEsol": 2.48, "LAK": 2.47}, {"member": "Co(0001)"}, {"member": "Ir(111)", "note": "It has 12.1 per nm². From the bottom up, the repeat's layers of atoms around the C are 9 Ir / 9 Ir / 1 C / 6 C / 9 Ir / 9 Ir, with 2.3, 1.2, 0.8, 1.3 and 2.3 Å between their mean heights. One plane there is crossed by no bond of under 3.13 Å between the leads' atoms. Other forms, in r²SCAN: 1.21 (0.00 J/m² higher) and 1.08 (0.01 J/m² higher).", "r²SCAN": 1.36, "PBEsol": 1.27, "LAK": 1.5, "PBEsol+SOC": 1.29}, {"member": "Mo(110)", "note": "It has 12.5 per nm². From the bottom up, the repeat's layers of atoms around the C are 8 Mo / 8 Mo / 2 C / 8 Mo / 5 C / 8 Mo / 8 Mo, with 2.3, 1.2, 1.2, 1.3, 1.3 and 2.3 Å between their mean heights. The plane there that the fewest bonds between the leads' atoms cross has 39% as many as in the lower crystal, counting a bond as fading from 2.81 to 3.14 Å. Other forms, in r²SCAN: 1.31 (0.04 J/m² higher) and 1.52 (0.04 J/m² higher).", "r²SCAN": 1.38, "PBEsol": 1.29, "LAK": 1.49}, {"member": "MoSi2(110)", "note": "It has 11.3 per nm². From the bottom up, the repeat's layers of atoms around the C are 8 Si + 4 Mo / 8 Si + 4 Mo / 8 C + 6 Si + 3 Mo (over 1.8 Å) / 8 Si + 4 Mo / 8 Si + 4 Mo, with 2.3, 2.4, 2.3 and 2.3 Å between their mean heights. Those foreign atoms have 7 bonds to each other. The plane there that the fewest bonds between the leads' atoms cross has 62% as many as in the lower crystal, counting a bond as fading from 2.68 to 3.0 Å. In r²SCAN, PBEsol and LAK: a crystal has few channels. ", "r²SCAN": 7.68, "PBEsol": 6.73, "LAK": 9.77}, {"member": "NiAl(110)", "note": "It has 12.1 per nm². From the bottom up, the repeat's layers of atoms around the C are 5 Al + 5 Ni / 5 Al + 5 Ni / 7 C + 3 Al + 3 Ni / 5 Al + 5 Ni / 5 Al + 5 Ni, with 2.0, 2.1, 2.1 and 2.0 Å between their mean heights. Those foreign atoms have 7 bonds to each other. The plane there that the fewest bonds between the leads' atoms cross has 59% as many as in the lower crystal, counting a bond as fading from 2.55 to 2.85 Å. Other forms, in r²SCAN: 1.25 (0.04 J/m² higher) and 1.14 (0.07 J/m² higher).", "r²SCAN": 1.38, "PBEsol": 1.33, "LAK": 1.44}, {"member": "NiSi(010)", "note": "It has 12.3 per nm². From the bottom up, the repeat's layers of atoms around the C are 4 Ni + 4 Si / 4 Ni + 4 Si / 3 Ni + 3 Si + 1 C / 6 C + 2 Ni + 2 Si (over 0.7 Å) / 4 Ni + 4 Si / 4 Ni + 4 Si, with 1.6, 1.6, 1.6, 1.7 and 1.6 Å between their mean heights. Those foreign atoms have 6 bonds to each other. The plane there that the fewest bonds between the leads' atoms cross has 40% as many as in the lower crystal, counting a bond as fading from 2.33 to 2.6 Å. Other forms, in r²SCAN: 2.05 (0.03 J/m² higher) and 1.87 (0.13 J/m² higher).", "r²SCAN": 2.16, "PBEsol": 2.08, "LAK": 2.24}, {"member": "Rh(111)", "note": "It has 12.4 per nm². From the bottom up, the repeat's layers of atoms around the C are 9 Rh / 9 Rh / 4 C / 9 Rh / 3 C / 9 Rh / 9 Rh, with 2.2, 1.3, 1.3, 1.3, 1.2 and 2.2 Å between their mean heights. The plane there that the fewest bonds between the leads' atoms cross has 29% as many as in the lower crystal, counting a bond as fading from 2.77 to 3.09 Å. Other forms, in r²SCAN: 0.59 (0.04 J/m² higher) and 0.882 (0.05 J/m² higher).", "r²SCAN": 0.615, "PBEsol": 0.612, "LAK": 0.622}, {"member": "Ru(0001)", "note": "It has 12.3 per nm². From the bottom up, the repeat's layers of atoms around the C are 9 Ru / 9 Ru / 7 C / 9 Ru / 9 Ru, with 2.2, 1.4, 1.4 and 2.2 Å between their mean heights. The plane there that the fewest bonds between the leads' atoms cross has 30% as many as in the lower crystal, counting a bond as fading from 2.72 to 3.04 Å. Other forms, in r²SCAN: 0.565 (0.05 J/m² higher) and 0.564 (0.08 J/m² higher).", "r²SCAN": 0.554, "PBEsol": 0.538, "LAK": 0.577}, {"member": "RuAl(110)", "note": "It has 12.7 per nm². From the bottom up, the repeat's layers of atoms around the C are 5 Al + 5 Ru / 5 Al + 5 Ru / 3 C / 3 Al + 3 Ru + 1 C / 4 C / 5 Al + 5 Ru / 5 Al + 5 Ru, with 2.1, 1.5, 0.7, 0.7, 1.5 and 2.1 Å between their mean heights. Those foreign atoms have 4 bonds to each other. The plane there that the fewest bonds between the leads' atoms cross has 57% as many as in the lower crystal, counting a bond as fading from 2.66 to 2.97 Å. Other forms, in r²SCAN: 2.28 (0.01 J/m² higher) and 2.72 (0.02 J/m² higher).", "r²SCAN": 2.74, "PBEsol": 2.61, "LAK": 2.85}, {"member": "Si-terminated CoSi2(111)", "note": "It has 11.4 per nm². From the bottom up, the repeat's layers of atoms around the C are 5 Si / 10 Si + 5 Co (over 1.7 Å) / 7 C + 4 Si + 2 Co (over 1.5 Å) / 5 Co + 5 Si (over 1.0 Å) / 5 Si / 5 Si, with 2.3, 2.5, 2.2, 1.2 and 1.5 Å between their mean heights. Those foreign atoms have 7 bonds to each other. The plane there that the fewest bonds between the leads' atoms cross has 71% as many as in the lower crystal, counting a bond as fading from 2.37 to 2.65 Å. Other forms, in r²SCAN: 2.36 (0.03 J/m² higher) and 2.44 (0.04 J/m² higher).", "r²SCAN": 2.85, "PBEsol": 2.65, "LAK": 3.04}, {"member": "W(110)", "note": "It has 12.3 per nm². From the bottom up, the repeat's layers of atoms around the C are 8 W / 8 W / 7 C / 8 W / 8 W, with 2.3, 1.4, 1.4 and 2.3 Å between their mean heights. The plane there that the fewest bonds between the leads' atoms cross has 46% as many as in the lower crystal, counting a bond as fading from 2.83 to 3.16 Å. Other forms, in r²SCAN: 1.74 (0.01 J/m² higher) and 1.67 (0.04 J/m² higher).", "r²SCAN": 1.33, "PBEsol": 1.26, "LAK": 1.41, "PBEsol+SOC": 1.45}]}, {"quantity": "the least work of separation that was found, with the foreign atoms free to take either face, in J/m²", "methods_and_checks": ["Plane-wave DFT, at 0 K, with the other methods as single points. A join with foreign atoms is in the lowest form that was found with the conductors' faces free to rearrange, and not as a process would leave it. Leads of one conductor are aligned or twinned, so their clean join has no ordinary grain boundary and little or no resistance, whereas two conductors' has its own. Its values can differ twofold between nearly tied forms, or between repeats. The work of separation is the least that was found for a cut at the join, with the foreign atoms free to take any place on either face, so a fast crack may need more. The leads' atoms only relax after each such move, though that can rebuild a face. None comes from or goes to the bulk on parting, so the faces keep any vacancies of the join. Works of adhesion missed our lab check, on 12 similar pairs, nearly all with Cu. Clean cells at 0 K differed from the measurements, most of which were made hot, by 99% of their size on average (10 too high)."], "members": [{"member": "Cu(111)", "note": "It has 12.0 per nm². From the bottom up, the repeat's layers of atoms around the C are 12 Cu / 12 Cu / 2 C / 10 Cu + 2 C / 2 C / 11 Cu + 1 C / 1 C / 12 Cu / 12 Cu, with 2.1, 1.5, 0.7, 1.1, 1.1, 0.8, 1.3 and 2.1 Å between their mean heights. Those foreign atoms have 8 bonds to each other. The plane there that the fewest bonds between the leads' atoms cross has 69% as many as in the lower crystal, counting a bond as fading from 2.6 to 2.91 Å. On parting, 10 Cu of the leads moved by over 1 Å (up to 2.8), and the work includes whatever that rebuilding gains.", "r²SCAN": 2.26, "PBEsol": 2.6, "RPBE": 1.45}, {"member": "Al-terminated CuAl2(110)", "note": "It has 11.5 per nm². From the bottom up, the repeat's layers of atoms around the C are 7 Cu + 4 Al (over 1.1 Å) / 1 Al / 13 Al + 7 C (over 2.5 Å) / 2 Cu / 6 Cu + 3 Al / 3 Al, with 1.1, 2.3, 2.5, 0.9 and 1.2 Å between their mean heights. The plane there that the fewest bonds between the leads' atoms cross has 74% as many as in the lower crystal, counting a bond as fading from 2.63 to 2.94 Å. On parting, 13 Al of the leads moved by over 1 Å (up to 2.8), and the work includes whatever that rebuilding gains.", "r²SCAN": 2.28, "PBEsol": 2.56, "RPBE": 1.71}, {"member": "Al3Sc(111)", "note": "It has 11.5 per nm². From the bottom up, the repeat's layers of atoms around the C are 9 Al + 3 Sc / 9 Al + 3 Sc / 3 C / 9 Al + 3 Sc + 1 C (over 0.8 Å) / 5 C + 1 Al (over 0.7 Å) / 8 Al + 3 Sc / 1 C / 9 Al + 3 Sc / 9 Al + 3 Sc, with 2.4, 1.3, 1.3, 1.4, 1.2, 1.2, 1.2 and 2.4 Å between their mean heights. The plane there that the fewest bonds between the leads' atoms cross has 67% as many as in the lower crystal, counting a bond as fading from 2.98 to 3.32 Å.", "r²SCAN": 2.33, "PBEsol": 2.46, "RPBE": 1.95}, {"member": "C54 TiSi2(001)", "note": "It has 11.9 per nm². From the bottom up, the repeat's layers of atoms around the C are 6 Si + 3 Ti / 6 Si + 3 Ti / 3 C / 3 C / 6 Si + 3 Ti / 1 C / 6 Si + 3 Ti / 6 Si + 3 Ti, with 2.2, 0.9, 0.8, 0.9, 1.1, 1.2 and 2.1 Å between their mean heights. The plane there that the fewest bonds between the leads' atoms cross has 2% as many as in the lower crystal, counting a bond as fading from 2.62 to 2.93 Å. On parting, 1 Si of the leads moved by over 1 Å (up to 1.4), and the work includes whatever that rebuilding gains.", "r²SCAN": 2.56, "PBEsol": 3.07, "RPBE": 2.03}, {"member": "Co(0001)"}, {"member": "Ir(111)", "note": "It has 12.1 per nm². From the bottom up, the repeat's layers of atoms around the C are 9 Ir / 9 Ir / 1 C / 6 C / 9 Ir / 9 Ir, with 2.3, 1.2, 0.8, 1.3 and 2.3 Å between their mean heights. One plane there is crossed by no bond of under 3.13 Å between the leads' atoms.", "r²SCAN": 3.09, "PBEsol": 3.3, "RPBE": 2.27}, {"member": "Mo(110)", "note": "It has 12.5 per nm². From the bottom up, the repeat's layers of atoms around the C are 8 Mo / 8 Mo / 2 C / 8 Mo / 5 C / 8 Mo / 8 Mo, with 2.3, 1.2, 1.2, 1.3, 1.3 and 2.3 Å between their mean heights. The plane there that the fewest bonds between the leads' atoms cross has 39% as many as in the lower crystal, counting a bond as fading from 2.81 to 3.14 Å. On parting, 5 Mo of the leads moved by over 1 Å (up to 1.8), and the work includes whatever that rebuilding gains.", "r²SCAN": 4.93, "PBEsol": 5.38, "RPBE": 4.23}, {"member": "MoSi2(110)", "note": "It has 11.3 per nm². From the bottom up, the repeat's layers of atoms around the C are 8 Si + 4 Mo / 8 Si + 4 Mo / 8 C + 6 Si + 3 Mo (over 1.8 Å) / 8 Si + 4 Mo / 8 Si + 4 Mo, with 2.3, 2.4, 2.3 and 2.3 Å between their mean heights. Those foreign atoms have 7 bonds to each other. The plane there that the fewest bonds between the leads' atoms cross has 62% as many as in the lower crystal, counting a bond as fading from 2.68 to 3.0 Å. On parting, 2 Si of the leads moved by over 1 Å (up to 2.6), and the work includes whatever that rebuilding gains.", "r²SCAN": 2.66, "PBEsol": 3.19, "RPBE": 2.22}, {"member": "NiAl(110)", "note": "It has 12.1 per nm². From the bottom up, the repeat's layers of atoms around the C are 5 Al + 5 Ni / 5 Al + 5 Ni / 7 C + 3 Al + 3 Ni / 5 Al + 5 Ni / 5 Al + 5 Ni, with 2.0, 2.1, 2.1 and 2.0 Å between their mean heights. Those foreign atoms have 7 bonds to each other. The plane there that the fewest bonds between the leads' atoms cross has 59% as many as in the lower crystal, counting a bond as fading from 2.55 to 2.85 Å.", "r²SCAN": 2.14, "PBEsol": 2.35, "RPBE": 1.62}, {"member": "NiSi(010)", "note": "It has 12.3 per nm². From the bottom up, the repeat's layers of atoms around the C are 4 Ni + 4 Si / 4 Ni + 4 Si / 3 Ni + 3 Si + 1 C / 6 C + 2 Ni + 2 Si (over 0.7 Å) / 4 Ni + 4 Si / 4 Ni + 4 Si, with 1.6, 1.6, 1.6, 1.7 and 1.6 Å between their mean heights. Those foreign atoms have 6 bonds to each other. The plane there that the fewest bonds between the leads' atoms cross has 40% as many as in the lower crystal, counting a bond as fading from 2.33 to 2.6 Å. On parting, 2 Ni + 1 Si of the leads moved by over 1 Å (up to 2.2), and the work includes whatever that rebuilding gains.", "r²SCAN": 2.57, "PBEsol": 2.75, "RPBE": 1.96}, {"member": "Rh(111)", "note": "It has 12.4 per nm². From the bottom up, the repeat's layers of atoms around the C are 9 Rh / 9 Rh / 4 C / 9 Rh / 3 C / 9 Rh / 9 Rh, with 2.2, 1.3, 1.3, 1.3, 1.2 and 2.2 Å between their mean heights. The plane there that the fewest bonds between the leads' atoms cross has 29% as many as in the lower crystal, counting a bond as fading from 2.77 to 3.09 Å.", "r²SCAN": 3.65, "PBEsol": 4.07, "RPBE": 2.87}, {"member": "Ru(0001)", "note": "It has 12.3 per nm². From the bottom up, the repeat's layers of atoms around the C are 9 Ru / 9 Ru / 7 C / 9 Ru / 9 Ru, with 2.2, 1.4, 1.4 and 2.2 Å between their mean heights. The plane there that the fewest bonds between the leads' atoms cross has 30% as many as in the lower crystal, counting a bond as fading from 2.72 to 3.04 Å.", "r²SCAN": 4.59, "PBEsol": 5.19, "RPBE": 3.73}, {"member": "RuAl(110)", "note": "It has 12.7 per nm². From the bottom up, the repeat's layers of atoms around the C are 5 Al + 5 Ru / 5 Al + 5 Ru / 3 C / 3 Al + 3 Ru + 1 C / 4 C / 5 Al + 5 Ru / 5 Al + 5 Ru, with 2.1, 1.5, 0.7, 0.7, 1.5 and 2.1 Å between their mean heights. Those foreign atoms have 4 bonds to each other. The plane there that the fewest bonds between the leads' atoms cross has 57% as many as in the lower crystal, counting a bond as fading from 2.66 to 2.97 Å. On parting, 2 Al of the leads moved by over 1 Å (up to 2.2), and the work includes whatever that rebuilding gains.", "r²SCAN": 3.38, "PBEsol": 3.71, "RPBE": 2.67}, {"member": "Si-terminated CoSi2(111)", "note": "It has 11.4 per nm². From the bottom up, the repeat's layers of atoms around the C are 5 Si / 10 Si + 5 Co (over 1.7 Å) / 7 C + 4 Si + 2 Co (over 1.5 Å) / 5 Co + 5 Si (over 1.0 Å) / 5 Si / 5 Si, with 2.3, 2.5, 2.2, 1.2 and 1.5 Å between their mean heights. Those foreign atoms have 7 bonds to each other. The plane there that the fewest bonds between the leads' atoms cross has 71% as many as in the lower crystal, counting a bond as fading from 2.37 to 2.65 Å.", "r²SCAN": 1.81, "PBEsol": 1.96, "RPBE": 1.29}, {"member": "W(110)", "note": "It has 12.3 per nm². From the bottom up, the repeat's layers of atoms around the C are 8 W / 8 W / 7 C / 8 W / 8 W, with 2.3, 1.4, 1.4 and 2.3 Å between their mean heights. The plane there that the fewest bonds between the leads' atoms cross has 46% as many as in the lower crystal, counting a bond as fading from 2.83 to 3.16 Å. On parting, 1 W of the leads moved by over 1 Å (up to 1.3), and the work includes whatever that rebuilding gains.", "r²SCAN": 5.14, "PBEsol": 5.61, "RPBE": 4.38}]}]}